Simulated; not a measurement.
{"formula": "SrMgSbF", "space_group": "P4/nmm", "property": "point defect", "of": {"defect": "F vacancy"}, "method": {"name": "HSE06 supercell at one k-point, with the atoms held where r²SCAN left them after a search in PBEsol, and corrected for its size", "program": "VASP 6.6.1, with our DFT code for the band gap and the permittivities, and pydefect 0.10.1 for the correction", "known_error": "Seven anion vacancies' levels were 0.5 eV from measured ones on average."}, "notes": ["Charges from +1 to −1 were calculated, in a supercell of 48 atoms whose images lie 10.0 Å apart. There, at one mean-value k-point, away from Γ, VASP relaxed six defect structures with PBEsol, and then, with r²SCAN, the best at each charge that the defect held. A relaxation stops, often at its first step in the second functional, once it is predicted to gain under 4 meV more in the first or 8 meV in the second, and that gain is counted. One that runs out of steps may have up to 50 meV left. The size correction (after Kumagai and Oba) uses a static permittivity of 14.8 to 15.7 by axis.", "The remaining notes are on the crystal's structure and ground state.", "The gap in r²SCAN is typically 20 to 30% too narrow, by our tests.", "With spin–orbit coupling a gap in r²SCAN is usually too narrow, so it needn't be nearer the real one than the gap without."], "structure": {"origin_choice": 2, "cell": {"a": 4.467, "c": 9.442}, "sites": [["Sr", "2c", 0.25, 0.25, 0.3725], ["Mg", "2a", 0.75, 0.25, 0], ["Sb", "2c", 0.25, 0.25, 0.8121], ["F", "2b", 0.75, 0.25, 0.5]], "relaxed_in": "r²SCAN", "starting_structure": "a calculated one from the Alexandria database"}, "values": {"host_band_gap_eV": 1.69, "stable_charges": [1, 0], "transition_levels": [{"charges": "+1/0", "above_valence_band_eV": 1.33, "below_conduction_band_eV": 0.35}]}, "ground_state": {"method": "r²SCAN", "program": "our DFT code", "energy_above_hull_meV_per_atom": 24, "magnetic_order": "none"}, "notes_on_the_results": {"notes": ["VASP then ran HSE06 on two of the defect's structures and on the perfect cell, with the atoms held. Those are the states that were stable in r²SCAN or might become so, and the hybrid hasn't tested any other charge. The valence-band top is the perfect cell's highest level, moved by r²SCAN's step from its k-point to the true top, and the gap of 1.7 eV is HSE06's by our DFT code. These values leave out spin–orbit coupling, which narrows the ground state's gap by 0.17 eV.", "As the Fermi level rises through the gap, the defect's charge goes from +1 to 0. (+1/0) lies 1.33 eV above the valence-band top and 0.35 eV below the conduction-band bottom. No negative state was found to be stable in the gap.", "Counting from the valence-band top, the study from r²SCAN's energies, in the same gap, has (+1/0) at 1.23 eV.", "At a charge of +1, its 4 nearest Sr (at first 2.54 Å away) move about 0.25 Å outwards. At a charge of 0, with one unpaired electron and 73% of the atoms' spin on four Sr, its 4 nearest Sr (at first 2.54 Å away) move about 0.05 Å outwards."]}, "run_times": {"this_property": ["Our DFT code, HSE06 single point with band energies (8 atoms, 75 k-points, bands at 3 k-points): 37 s on 16 vCPUs (AMD EPYC).", "Our DFT code, r²SCAN single point with band energies (8 atoms, 147 k-points, bands at 4 k-points): 7 s on 4 vCPUs (AMD EPYC).", "Our DFT code, r²SCAN DFPT Γ-point phonons, permittivity and Born charges with their ground state (8 atoms, 72 k-points, 200-point k-mesh for the density and further k-points of its own for the field's response): 53 s on 16 vCPUs (AMD EPYC).", "pydefect, finite-size charge corrections, 6 runs: 2 to 3 s each on 4 vCPUs, summing to 13 s.", "Its runs, timed or not, include those on the perfect crystal, and the semilocal search for the defect's structures."]}}